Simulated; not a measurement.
{"formula": "InAl7N8", "space_group": "Cm", "property": "electronic permittivity and Born charges", "method": {"name": "HSE06 perturbation theory, with the ions held, on the structure from r²SCAN", "program": "dft", "known_error": "In our tests of HSE06 on 19 crystals without moments, the electronic permittivity was typically 2% from the measured one, and at worst 35% too low."}, "notes": ["Those differ slightly, which adds to the error of any difference between the runs, and can by itself fail a check.", "The indices and the reflectance, at normal incidence, hold well below the gap and above the vibrations, and the polarisability is by Clausius and Mossotti's relation. A single permittivity is a mean over directions, and the single index and the reflectance follow from the mean electronic permittivity. The principal indices are listed lowest first, and the birefringence is their spread.", "Tensors have x along a and y in the plane of a and b, and a Born tensor is that of the atom at its site's listed position, with a row for each direction of the field. An element's sites are numbered in the structure's order.", "The structure's stability wasn't tested in HSE06.", "The remaining notes are on the crystal's structure and ground state.", "The gap in r²SCAN is typically 20 to 30% too narrow, by our tests."], "caution": "Some of these results are doubtful; see the notes after them.", "structure": {"cell": {"a": 10.17, "b": 6.314, "c": 7.463, "beta": 132.77}, "sites": [["In", "2a", 0, 0, 0], ["Al", "2a", 0.0872, 0, 0.6678], ["Al", "2a", 0.5007, 0, 0.0077], ["Al", "2a", 0.5767, 0, 0.6676], ["Al", "4b", 0.2497, 0.2528, 0.5039], ["Al", "4b", 0.3372, 0.2498, 0.1753], ["N", "2a", 0.2086, 0, 0.0022], ["N", "2a", 0.277, 0, 0.6696], ["N", "2a", 0.6919, 0, 0.0059], ["N", "2a", 0.7505, 0, 0.6437], ["N", "4b", 0.0273, 0.2674, 0.1858], ["N", "4b", 0.4389, 0.2528, 0.5055]], "relaxed_in": "r²SCAN", "starting_structure": "an ordered model of a disordered alloy, made by putting other elements into a structure from the Materials Project or the Crystallography Open Database and relaxing it with the learned potential PET-OMat"}, "values": {"electronic_permittivity": 4.4, "refractive_index": 2.1, "principal_refractive_indices": [2.081, 2.084, 2.124], "birefringence": 0.042, "reflectance_below_the_gap": 0.125, "electronic_polarisability_Å3_per_formula_unit": 22.3, "electronic_permittivity_tensor": [[4.51, 0, 0.01], [0, 4.33, 0], [0.01, 0, 4.34]], "born_charges_e": [{"site": "In", "mean": 2.61, "tensor": [[2.73, 0, -0.03], [0, 2.54, 0], [-0.01, 0, 2.56]]}, {"site": "Al1", "mean": 2.58, "tensor": [[2.65, 0, -0.14], [0, 2.52, 0], [0.06, 0, 2.56]]}, {"site": "Al2", "mean": 2.66, "tensor": [[2.82, 0, 0.03], [0, 2.65, 0], [0.02, 0, 2.52]]}, {"site": "Al3", "mean": 2.63, "tensor": [[2.83, 0, -0.11], [0, 2.56, 0], [0.11, 0, 2.51]]}, {"site": "Al4", "mean": 2.59, "tensor": [[2.58, 0.05, 0.01], [0.03, 2.56, 0.07], [0, 0.06, 2.62]]}, {"site": "Al5", "mean": 2.62, "tensor": [[2.75, 0.03, 0.13], [0.04, 2.55, 0.03], [-0.07, 0.03, 2.56]]}, {"site": "N1", "mean": -2.61, "tensor": [[-2.67, 0, -0.02], [0, -2.59, 0], [0.05, 0, -2.58]]}, {"site": "N2", "mean": -2.61, "tensor": [[-2.75, 0, 0.03], [0, -2.55, 0], [0.01, 0, -2.54]]}, {"site": "N3", "mean": -2.58, "tensor": [[-2.68, 0, -0.04], [0, -2.54, 0], [-0.03, 0, -2.53]]}, {"site": "N4", "mean": -2.61, "tensor": [[-2.7, 0, 0.05], [0, -2.58, 0], [-0.01, 0, -2.54]]}, {"site": "N5", "mean": -2.64, "tensor": [[-2.75, -0.01, -0.04], [0.01, -2.57, 0], [-0.01, 0.02, -2.6]]}, {"site": "N6", "mean": -2.6, "tensor": [[-2.7, -0.01, 0.03], [-0.06, -2.55, 0], [-0.01, 0.01, -2.56]]}]}, "ground_state": {"method": "r²SCAN", "program": "dft", "energy_above_hull_meV_per_atom": 46, "magnetic_order": "none"}, "notes_on_the_results": {"notes": ["The field's k-mesh was a little too coarse. So HSE06's response is corrected by two thirds of the change that r²SCAN shows from that mesh to a converged one, since HSE06's electronic permittivity changed by about that share in our tests. Uncorrected, the mean electronic permittivity is 4.33."]}, "run_times": {"this_property": ["HSE06 single point (16 atoms, 16 k-points): 12 s on 16 vCPUs (AMD EPYC).", "HSE06 DFPT permittivity and Born charges with their ground state (16 atoms, 16 k-points): 3.5 min on 16 vCPUs (AMD EPYC).", "r²SCAN DFPT permittivity and Born charges with their ground state (16 atoms, 16 k-points): 56 s on 4 vCPUs (AMD EPYC).", "r²SCAN DFPT permittivity and Born charges with their ground state (16 atoms, 63 k-points, 63-point k-mesh for the density and further k-points of its own for the field's response): 12 s on 16 vCPUs (AMD EPYC).", "Together these used 67 vCPU-minutes."]}}